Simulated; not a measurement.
{"formula": "Ba2Ga6O11", "space_group": "Pnnm", "property": "point defect", "of": {"defect": "Ba vacancy", "site": ["Ba", "4g", 0.0335, 0.155, 0]}, "method": {"name": "HSE06 supercell at one k-point, with the atoms held where r²SCAN left them after a search in PBEsol, and corrected for its size", "program": "VASP 6.6.1, with our DFT code for the band gap and the permittivities, and pydefect 0.10.1 for the correction", "known_error": "This sort of defect wasn't checked systematically, but donors' levels deeper than 0.1 eV were 0.3 eV from measured ones on average, and anion vacancies' 0.5 eV; it binds localised holes less deeply than our study in r²SCAN, by up to 2 eV in the widest gaps."}, "notes": ["Only the nearest neighbours are listed, so longer bonds may be left out.", "The remaining notes are on the crystal's structure and ground state.", "The gap in r²SCAN is typically 20 to 30% too narrow, by our tests."], "caution": "Some of these results are doubtful; see the notes after them.", "values": {"host_band_gap_eV": 4.54, "stable_charges": [2, 0, -1, -2], "further_charges_may_be_stable": true, "transition_levels": [{"charges": "+2/0", "above_valence_band_eV": 0.13, "below_conduction_band_eV": 4.41}, {"charges": "0/-1", "above_valence_band_eV": 0.46, "below_conduction_band_eV": 4.08}, {"charges": "-1/-2", "above_valence_band_eV": 0.69, "below_conduction_band_eV": 3.84}]}, "structure": {"cell": {"a": 5.096, "b": 22.998, "c": 8.805}, "sites": [["Ba", "4g", 0.0335, 0.155, 0], ["Ba", "4g", 0.3936, 0.6402, 0], ["Ga", "2a", 0, 0, 0], ["Ga", "2c", 0, 0.5, 0], ["Ga", "4e", 0, 0, 0.3328], ["Ga", "8h", 0.0103, 0.4272, 0.3207], ["Ga", "8h", 0.1137, 0.2868, 0.2058], ["O", "4g", 0.0605, 0.2989, 0], ["O", "4g", 0.3275, 0.0546, 0], ["O", "4g", 0.3279, 0.456, 0], ["O", "8h", 0.0063, 0.6529, 0.3208], ["O", "8h", 0.0278, 0.7835, 0.2632], ["O", "8h", 0.1442, 0.951, 0.1633], ["O", "8h", 0.1777, 0.548, 0.1576]], "relaxed_in": "r²SCAN", "starting_structure": "a calculated one from the Materials Project"}, "ground_state": {"method": "r²SCAN", "program": "our DFT code", "energy_above_hull_meV_per_atom": 0, "magnetic_order": "none"}, "notes_on_the_results": {"notes": ["Charges from +2 to −2 were calculated, in a supercell of 152 atoms whose images lie 10.2 Å apart. There, at one mean-value k-point, away from Γ, VASP relaxed 40 defect structures with PBEsol, and then, with r²SCAN, the best at each charge that the defect held. A relaxation stops, often at its first step in the second functional, once it is predicted to gain under 4 meV more in the first or 8 meV in the second, and that gain is counted. One that runs out of steps may have up to 50 meV left. The size correction (after Kumagai and Oba) uses a static permittivity of 11.5 to 13.1 by axis. Of two sites it is on the one that is lowest at a charge of −2, by 0.19 eV in PBEsol. Its other charges were started only there, and on another site its levels may differ.", "VASP then ran HSE06 on two of the defect's structures and on the perfect cell, with the atoms held. Those are the states that were stable in r²SCAN or might become so. The valence-band top is the perfect cell's highest level, moved by r²SCAN's step from its k-point to the true top, and the gap of 4.5 eV is HSE06's by our DFT code.", "A hybrid can put a charge's structures and spins in another order than r²SCAN does, and tends to favour bonds between anions. So any other one that r²SCAN had relaxed was to be repeated too, if by r²SCAN's differences of energy it would come within 0.2 eV of being stable in HSE06, within 0.5 eV at a charge that HSE06 hadn't yet run, or within 0.8 eV where it has more such bonds than r²SCAN's choice. That added two runs, at a charge of +2 and 0. By those, the charges of +2 and 0 come out stable too.", "As the Fermi level rises through the gap, the defect's charge goes from +2 to 0, then −1, then −2. (+2/0) lies 0.13 eV above the valence-band top and 4.41 eV below the conduction-band bottom. It takes more than one electron at once, and there the charge +1 lies at most 0.13 eV higher (which is what a free hole adds to the charge of 0), so the size of any negative U isn't known. (0/−1) lies 0.46 eV above the valence-band top and 4.08 eV below the conduction-band bottom. (−1/−2) lies 0.69 eV above the valence-band top and 3.84 eV below the conduction-band bottom.", "Counting from the valence-band top, the study from r²SCAN's energies, in the same gap, has (0/−1) not settled; (−1/−2) at 1.31 eV. That study's energy at a charge of −1 isn't plain r²SCAN's, whose self-interaction tends to spread a carrier. The trapped hole's energy is taken from its orbital, as calculated in the same structure without that carrier.", "At a charge of −2, its 10 nearest O (at first 2.73 to 3.31 Å away) move by 0.1 to 0.3 Å outwards. At a charge of −1, with one unpaired electron and 82% of the atoms' spin on one O, its 10 nearest O (at first 2.73 to 3.31 Å away) move by up to 0.3 Å outwards. At a charge of 0, one O atom nearby moves 1.6 Å, and then has 1 O at 1.52 Å. At a charge of +2, one O atom nearby moves 1.6 Å, and then has 1 O at 1.51 Å, and 4 atoms have between them formed 2 O–O bonds of 1.52 Å.", "At a charge of 0, HSE06 leaves a force of 1.0 eV/Å, net of any in the perfect cell, on an atom, so that state might gain up to some tenths of an eV by relaxing. With self-interaction taken out, the study in r²SCAN traps a hole 1.31 eV from the valence-band top, at a charge of −1. Methods can differ by half an eV or more on such a carrier, even on one structure.", "At a charge of +2 at least one starting structure didn't settle, or rearranged the whole cell, and is left out. At a charge of 0 or above, the vacancy's holes can bond the anions around it in many ways. So further starting structures brought those anions together, or moved one towards the empty site. The most promising new structures, if any, were also relaxed in r²SCAN, and count where it finds them clearly lower. A still lower one isn't ruled out. That near the valence-band top, and at so high a charge, (+2/0) may not lie in the gap at all, given the error of the correction for the cell's size.", "The charge −1 is stable by only 0.11 eV, which is within this method's error, so it may not be stable at all. HSE06 often makes so wide a gap too narrow, by a few tenths of an eV or, in the widest, by over 2 eV, so levels may lie further from one edge or both than is given, and one just inside the true gap may be missed."]}, "run_times": {"this_property": ["Our DFT code, r²SCAN single point (76 atoms, 15 k-points): 15 s on 16 vCPUs (AMD EPYC).", "Our DFT code, HSE06 single point with band energies (76 atoms, 6 k-points, bands at 1 k-point): 6.0 min on 32 vCPUs (Intel Xeon).", "Our DFT code, r²SCAN single point with band energies (76 atoms, 24 k-points, bands at 4 k-points): 31 s on 16 vCPUs (AMD EPYC).", "Our DFT code, r²SCAN DFPT Γ-point phonons, permittivity and Born charges with their ground state (76 atoms, 15 k-points, further k-points of its own for the field's response): 10 min on 16 vCPUs (AMD EPYC).", "pydefect, finite-size charge corrections, 35 runs: 2 to 11 s each on 4 vCPUs, summing to 2.2 min.", "Its runs, timed or not, include those on the perfect crystal, and the semilocal search for the defect's structures."]}}